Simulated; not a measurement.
{"formula": "MnTi4(PO4)6", "space_group": "R-3", "property": "orbital make-up of the electronic states", "method": {"name": "r²SCAN+U (U = 1.7 eV on Mn and 1.4 eV on Ti), with Löwdin's projections of the states", "program": "our DFT code", "known_error": "In our tests on eleven compounds of Cr to Ni, VASP's U, which acts on other orbitals than our DFT code's, gave the d states 1 to 9 points more of the valence edge, in one made the lowest empty state another band's, and moved the d states' centre up by up to 0.4 eV and the anion's p down by up to 0.6 in the five where those were compared, while another choice of orbitals often changes a share by 10 to 60% of itself."}, "notes": ["Our DFT code projects the states on free atoms' orbitals, made orthogonal by Löwdin's method, and our own script averages over energy, so counts and shares are approximate.", "A shell's centre is the mean energy of the middle 80% of its filled states, over all its element's atoms, and its marks are the means around their 10% and 90% points. Its count includes its share of the bonds, so a formally empty shell has one too.", "What a shell has below the lowest energy that is counted, as in the 2s bands of N, O and F, is left out, so its count can be short.", "Energies are from the valence-band top, and states are counted down to −12 eV. A shell may have gaps between its marks, so its centre is a mean and needn't be a level. Weight in a distant band can pull a mark far out, and the centre too.", "The U lowers the filled states of the shell that it acts on and raises the empty ones, so these figures depend on its size.", "The shares of the highest filled and the lowest empty state are means over any states that are degenerate with them. Those within 0.3 eV can differ, since a flatter band nearby can outweigh that state.", "The rest of the states lies in shells that aren't named, such as most elements' outer s, or in no orbital, as between the atoms. Most metals' empty p shells aren't projected on, so their neighbours' counts and shares take in part of that weight.", "The remaining notes are on the crystal's structure and ground state.", "In our tests on oxides of divalent Mn or Ni, the gap in r²SCAN with a U was mostly too narrow, by up to 1.8 eV.", "r²SCAN+U can choose the wrong magnetic order, or give one to a crystal that really has none."], "caution": "The crystal's structure or ground state is in some doubt; see the notes after the results.", "values": {"filled_shells": {"Mn 3d": {"electrons_per_atom": 5.1, "centre_eV": -1.96, "lower_mark_eV": -4.2, "upper_mark_eV": -0.2}, "Ti 3d": {"electrons_per_atom": 1.9, "centre_eV": -4.15, "lower_mark_eV": -7.4, "upper_mark_eV": -1.5}, "P 3p": {"electrons_per_atom": 1.0, "centre_eV": -5.43, "lower_mark_eV": -6.6, "upper_mark_eV": -2.6}, "O 2p": {"electrons_per_atom": 5.0, "centre_eV": -3.16, "lower_mark_eV": -6.7, "upper_mark_eV": -0.7}}, "shares_within_0.3_eV_of_the_valence_band_top_percent": {"O 2p": 68, "Mn 3d": 28, "Ti 3d": 1, "the rest": 3}, "shares_within_0.3_eV_of_the_conduction_band_bottom_percent": {"Ti 3d": 82, "O 2p": 11, "P 3p": 2, "the rest": 4}, "shares_of_the_highest_filled_state_percent": {"O 2p": 60, "Mn 3d": 36, "Ti 3d": 1, "the rest": 3}, "shares_of_the_lowest_empty_state_percent": {"Ti 3d": 82, "O 2p": 10, "Mn 3d": 1, "P 3p": 1, "the rest": 6}, "other_spins_edge_below_the_valence_band_top_eV": 0.11, "other_spins_edge_above_the_conduction_band_bottom_eV": 0.02, "top_and_bottom_have_opposite_spins": true}, "structure": {"cell": {"a": 8.574, "c": 21.021}, "sites": [["Mn", "3a", 0, 0, 0], ["Ti", "6c", 0, 0, 0.1468], ["Ti", "6c", 0, 0, 0.3658], ["P", "18f", 0.0063, 0.2906, 0.7469], ["O", "18f", 0.0078, 0.1905, 0.8077], ["O", "18f", 0.0217, 0.1963, 0.6884], ["O", "18f", 0.0202, 0.8373, 0.9202], ["O", "18f", 0.0322, 0.2, 0.4158]], "relaxed_in": "r²SCAN+U (U = 1.7 eV on Mn and 1.4 eV on Ti)", "starting_structure": "a calculated one from the Materials Project"}, "ground_state": {"method": "r²SCAN+U", "program": "our DFT code", "energy_above_hull_meV_per_atom": 0, "magnetic_order": "ferromagnetic", "kind_of_order_is_decided_in_this_method": false}, "notes_on_the_results": {"notes": ["The remaining notes are on the crystal's structure and ground state.", "The magnetic order is undecided, since the lowest states are too close to rank with confidence. The spins lie 8.6 Å or more apart and hardly couple, so they would be paramagnetic at all but the lowest temperatures.", "The gap depends on the order: in r²SCAN+U and on the same k-points, another state, with opposed spins and no net moment, has a gap that is 0.08 eV wider."]}, "run_times": {"this_property": ["Our DFT code, r²SCAN+U single point with density of states (35 atoms, 4×4×4 k-mesh, 8×8×8 k-mesh for the density of states, spin-polarised): 84 s on 16 vCPUs (AMD EPYC)."]}}